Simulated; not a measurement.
{"formula": "SrMgGa", "space_group": "C2/m", "property": "Bader charges", "method": {"name": "r²SCAN, with Bader's analysis of the density", "program": "our DFT code", "known_error": "In our tests on over 100 crystals, our DFT code's and VASP's mean charges of an element differed by 0.01 e in the median, and by about 0.3 e at most, in perchlorates, where our DFT code's match a calculation with all the electrons."}, "notes": ["A Bader charge is not an oxidation state: in a salt it's usually smaller, and in an alloy it also counts how the atoms share the space.", "Our own script averages the atoms' charges, and gives any maximum of the density on a bond between two like atoms of a non-metal or metalloid to those atoms.", "Electrons between the atoms, as in an electride, count as an atom's unless the density has a maximum there."], "caution": "The crystal's structure or ground state is in some doubt; see the notes after the results.", "values": {"mean_charges_e": {"Sr": 1.28, "Mg": 0.8, "Ga": -2.08}, "mean_basin_volumes_Å3": {"Sr": 22.6, "Mg": 18.1, "Ga": 43.1}}, "structure": {"cell": {"a": 11.625, "b": 4.696, "c": 7.983, "beta": 129.74}, "sites": [["Sr", "4i", 0.0687, 0, 0.3197], ["Mg", "4i", 0.307, 0, 0.9115], ["Ga", "4i", 0.36, 0, 0.3164]], "relaxed_in": "r²SCAN", "starting_structure": "a calculated one, made by putting other elements into a structure from the Materials Project or the Crystallography Open Database and relaxing it with the learned potential PET-OMat"}, "ground_state": {"method": "r²SCAN", "program": "our DFT code", "energy_above_hull_meV_per_atom": 35, "magnetic_order": "none"}, "notes_on_the_results": {"notes": ["The remaining notes are on the crystal's structure and ground state.", "The crystal lies 35 meV per atom above another structure of this formula, one from Alexandria in space group P4/nmm."]}, "run_times": {"this_property": ["Our DFT code, r²SCAN single point with Bader charges (6 atoms, 576 k-points): 29 s on 4 vCPUs (AMD EPYC)."]}}